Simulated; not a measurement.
{"formula": "CsLi2UBr6", "space_group": "C2/c", "property": "magnetic ground state among collinear orders", "method": {"name": "r²SCAN+U (U = 1 eV on uranium)", "program": "dft", "known_error": "On oxides and halides of Ce and uranium we have tested it on only two measured magnets, which are too few to give its error."}, "notes": ["The moments are spins alone, and a site's is that within a sphere whose radius is about 0.4 of its atom's shortest bond.", "The values with spin–orbit coupling rest on a further run, with no atom moved and the spins started along c. All the others leave it out. A small change in an actinide's spin doesn't show that the coupling matters little.", "The moments on uranium are the spins alone, without the orbital moment, which opposes the spin and is usually as large or larger. The real moments on uranium, and their order, may be quite different, or they may vanish.", "In our tests on UO₂, CeO₂ and CeF₃, the gap in r²SCAN+U was about 1 to 3 eV too narrow (against the measured gaps in Chen and Kaltsoyannis, J. Phys. Chem. C 126, 11426, 2022; Lukens et al., Chemical Science, 2023; and Itoh et al., Journal of Luminescence, 2009).", "With spin–orbit coupling a gap in r²SCAN+U is usually too narrow, so it needn't be nearer the real one than the gap without."], "caution": "Some of these results are doubtful; see the notes after them.", "structure": {"cell": {"a": 14.165, "b": 13.883, "c": 8.674, "beta": 112.03}, "sites": [["Cs", "4e", 0, 0.0921, 0.25], ["Li", "8f", 0.196, 0.433, 0.1155], ["U", "4e", 0, 0.7116, 0.25], ["Br", "8f", 0.0761, 0.3031, 0.1073], ["Br", "8f", 0.126, 0.128, 0.708], ["Br", "8f", 0.1669, 0.4302, 0.7997]], "relaxed_in": "r²SCAN+U (U = 1 eV on uranium)", "starting_structure": "a calculated one from the Alexandria database"}, "values": {"magnetic_order": "ferromagnetic", "kind_of_order_is_decided_in_this_method": false, "net_moment_μB_per_formula_unit": 3.0, "magnetisation_T": 0.088, "site_moments_μB": {"U": 2.77}, "with_spin_orbit": {"sizes_of_spin_moments_μB": {"U": 2.67}, "net_spin_moment_μB_per_formula_unit": 2.9}, "without_it_on_the_same_k_points": {"sizes_of_spin_moments_μB": {"U": 2.77}, "net_spin_moment_μB_per_formula_unit": 3.0}, "list_of_orders": [{"order": "spins opposed in none of the U–U pairs at 6.86 Å and all at 7.30 Å", "energy_meV_per_magnetic_atom": -0.1}, {"order": "spins opposed in all of the U–U pairs at 6.86 Å and none at 7.30 Å", "energy_meV_per_magnetic_atom": -0.1}, {"order": "spins opposed in half of the U–U pairs at 6.86 Å and half at 7.30 Å", "energy_meV_per_magnetic_atom": -0.1}, {"order": "spins opposed in half of the U–U pairs at 6.86 Å and none at 7.30 Å", "energy_meV_per_magnetic_atom": 0.0}, {"order": "parallel spins", "energy_meV_per_magnetic_atom": 0}]}, "ground_state": {"method": "r²SCAN+U", "program": "dft", "energy_above_hull_meV_per_atom": 67}, "notes_on_the_results": {"notes": ["By their coarse meshes of k-points, the list's energies can be several meV off.", "The lowest orders that were compared lie within 1 meV per magnetic atom of each other, so in this method the crystal would order only below about 10 K, if at all, unless other pairs of spins couple more strongly.", "The magnetic order is undecided, since the lowest states are too close to rank with confidence. One of them has opposed spins and no net moment, and the values are for another.", "This is the lowest state found from ten collinear starts. The list's distances and energies, per U, are from rougher runs with fewer k-points, on the structure relaxed from parallel spins. The differences below zero are too small for those runs to tell, and the lowest had no final run. The list leaves out further states, from 0.0 up.", "The electrons with a U may settle in several states, and this is the lowest that a search found in this cell."]}}